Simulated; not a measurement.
{"formula": "BaSiO3", "space_group": "R-3m", "property": "point defect", "of": {"defect": "P on Si's site", "site": ["Si", "3b", 0, 0, 0.5]}, "method": {"name": "HSE06 supercell at one k-point, with the atoms held where r²SCAN left them after a search in PBEsol, and corrected for its size", "program": "VASP 6.6.1, with our DFT code for the band gap and the permittivities, and pydefect 0.10.1 for the correction"}, "notes": ["Charges from +1 to −1 were calculated, in a supercell of 90 atoms whose images lie 10.8 Å apart. There, at one mean-value k-point, away from Γ, VASP relaxed eleven defect structures with PBEsol, and then, with r²SCAN, the best at each charge that the defect held. A relaxation stops, often at its first step in the second functional, once it is predicted to gain under 4 meV more in the first or 8 meV in the second, and that gain is counted. One that runs out of steps may have up to 50 meV left. The size correction (after Kumagai and Oba) uses a static permittivity of 17 to 27 by axis. Of two sites it is on the one that is lowest at a charge of +1, by 0.97 eV in PBEsol. Its other charges were started only there, and on another site its levels may differ.", "Only the nearest neighbours are listed, so longer bonds may be left out.", "The remaining notes are on the crystal's structure and ground state.", "A real form can lie above another if it is made at high pressure or temperature. DFT can also misrank two forms, as r²SCAN puts rutile above anatase, and hcp Co above bcc.", "The gap in r²SCAN is typically 20 to 30% too narrow, by our tests."], "caution": "Some of these results are doubtful; see the notes after them.", "values": {"host_band_gap_eV": 5.31, "stable_charges": [1, -1], "transition_levels": [{"charges": "+1/-1", "above_valence_band_eV": 4.25, "below_conduction_band_eV": 1.06}]}, "structure": {"cell": {"a": 5.552, "c": 19.967}, "sites": [["Ba", "3a", 0, 0, 0], ["Ba", "6c", 0, 0, 0.2135], ["Si", "3b", 0, 0, 0.5], ["Si", "6c", 0, 0, 0.3806], ["O", "9e", 0.5, 0, 0], ["O", "18h", 0.1413, 0.8587, 0.5583]], "relaxed_in": "r²SCAN", "starting_structure": "a calculated one from the Materials Project"}, "ground_state": {"method": "r²SCAN", "program": "our DFT code", "energy_above_hull_meV_per_atom": 256, "magnetic_order": "none"}, "notes_on_the_results": {"notes": ["VASP then ran HSE06 on three of the defect's structures and on the perfect cell, with the atoms held. Those are the states that were stable in r²SCAN or might become so, and the hybrid hasn't tested any other charge. The valence-band top is the perfect cell's highest level, moved by r²SCAN's step from its k-point to the true top, and the gap of 5.3 eV is HSE06's by our DFT code.", "As the Fermi level rises through the gap, the defect's charge goes from +1 to −1. (+1/−1) lies 4.25 eV above the valence-band top and 1.06 eV below the conduction-band bottom. It takes more than one electron at once (negative U), and there the charge 0 lies 0.50 eV higher.", "Counting from the valence-band top, the study from r²SCAN's energies, in the same gap, has (+1/0) at 4.25 eV; (0/−1) unsettled at 4.58 eV. That study's energy at a charge of 0 isn't plain r²SCAN's, whose self-interaction tends to spread a carrier. The trapped electron's energy is taken from its orbital, as calculated in the same structure without that carrier. Not all of that study's levels are settled.", "At a charge of +1, it has 6 O at 1.71 Å, where Si had 6 O at 1.79 Å. At a charge of −1, it has 6 O at 1.68 to 1.74 Å, where Si had 6 O at 1.79 Å.", "With self-interaction taken out, the study in r²SCAN traps an electron 1.06 eV from the conduction-band bottom, at a charge of 0. Methods can differ by half an eV or more on such a carrier, even on one structure.", "HSE06 often makes so wide a gap too narrow, by a few tenths of an eV or, in the widest, by over 2 eV, so levels may lie further from one edge or both than is given, and one just inside the true gap may be missed.", "The remaining notes are on the crystal's structure and ground state.", "The crystal lies 256 meV per atom above another structure of this formula, one from the Materials Project in space group C2/c."], "on_the_method": {"known_error": "Twenty donors' levels were 0.13 eV from measured ones on average, but the eight deeper than 0.1 eV were 0.3 off and the worst 1.2."}}, "run_times": {"this_property": ["Our DFT code, r²SCAN single point (15 atoms, 4×4×4 k-mesh): 9 s on 4 vCPUs (AMD EPYC).", "Our DFT code, HSE06 single point with band energies (15 atoms, 36 k-points, bands at 1 k-point): 25 s on 16 vCPUs (AMD EPYC).", "Our DFT code, r²SCAN single point with band energies (15 atoms, 128 k-points, bands at 4 k-points): 8 s on 4 vCPUs (AMD EPYC).", "Our DFT code, r²SCAN DFPT Γ-point phonons, permittivity and Born charges with their ground state (15 atoms, 4×4×4 k-mesh, further k-points of its own for the field's response): 27 s on 16 vCPUs (AMD EPYC).", "pydefect, finite-size charge corrections, 16 runs: 2 to 3 s each on 4 vCPUs, summing to 42 s.", "Its runs, timed or not, include those on the perfect crystal, and the semilocal search for the defect's structures."]}}